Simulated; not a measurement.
{"series": "Permittivity and gap: a (111) superlattice of perovskite SrTiO₃ and another oxide, with 1 and 3 planes of cations in turn, stress-free", "what_changes": "that oxide", "about": "These values are gathered from the members' own records, and the series may have further members that aren't given here. A pair of members is compared in the methods that have both. The methods disagree on it if two put it in opposite orders, each by more than any stated margin, and it's otherwise too close to tell if one is within that margin. Signs are counted likewise. A percentage is null where the mean size is within the margin. Agreement between methods doesn't show that they're right.", "quantities": [{"quantity": "1000 over the static permittivity normal to the layers", "methods_and_checks": [{"for": ["BaTiO₃", "CaTiO₃"], "about": "DFT in VASP at 0 K, in small ordered cells, from structures that the learned potential PET-MAD proposed. Each functional has its own relaxations. A ferroelectric cell's permittivity is that of one frozen domain. So a dopant or strain that makes it more polar can lower it here, and yet raise it at room temperature, by bringing the Curie point nearer. No such permittivity has a check against measurements. Of the checks against measurements that bear on such cells, r²SCAN+rVV10 passed 2 and missed 2, as the members' records say. None was of a superlattice. Undoped SrTiO₃ is slightly ferroelectric here in r²SCAN+rVV10 and PBEsol, but not in the LDA, so a change that undoes this can raise its permittivity. The real crystal isn't polar even when cold, because of its ions' quantum motion, which is left out here."}, {"for": ["SrHfO₃", "SrZrO₃"], "about": "DFT in VASP at 0 K, in small ordered cells, from structures that the learned potential PET-MAD proposed. Each functional has its own relaxations. A ferroelectric cell's permittivity is that of one frozen domain. So a dopant or strain that makes it more polar can lower it here, and yet raise it at room temperature, by bringing the Curie point nearer. No such permittivity has a check against measurements. Of the checks against measurements that bear on such cells, r²SCAN+rVV10 passed 2 and missed none, as the members' records say. None was of a superlattice. Undoped SrTiO₃ is slightly ferroelectric here in r²SCAN+rVV10 and PBEsol, but not in the LDA, so a change that undoes this can raise its permittivity. The real crystal isn't polar even when cold, because of its ions' quantum motion, which is left out here."}], "members": [{"member": "BaTiO₃", "note": "By formal charges, its ions' shifts give a polarisation in µC/cm² of 21 in r²SCAN+rVV10, 20.9 in PBEsol and 15.1 in the LDA. Its own record lists a doubt.", "r²SCAN+rVV10": 24.9, "PBEsol": 21.8, "LDA": 11.8}, {"member": "CaTiO₃", "note": "By formal charges, its ions' shifts give a polarisation in µC/cm² of 6.1 in r²SCAN+rVV10, 7.6 in PBEsol and 3.2 in the LDA. Its own record lists a doubt.", "r²SCAN+rVV10": 2.6, "PBEsol": 2.2, "LDA": 4.9}, {"member": "SrHfO₃", "r²SCAN+rVV10": 27.8, "PBEsol": 24.8, "LDA": 27.2}, {"member": "SrZrO₃", "r²SCAN+rVV10": 21.6, "PBEsol": 19.2, "LDA": 22.5}], "agreement": {"margin": 0.4, "all methods": {"on_each_member's_sign": {"agree": 4, "disagree": 0}, "on_each_pair's_order": {"agree": 5, "disagree": 1}}, "PBEsol against r²SCAN+rVV10": {"on_each_member's_sign": {"agree": 4, "disagree": 0}, "on_each_pair's_order": {"agree": 6, "disagree": 0}, "mean_difference": -2.23, "mean_absolute_difference_as_percent_of_the_mean_size": 11.6, "mean_absolute_difference_in_changes_between_members_as_percent_of_their_mean_size": 11.0}, "LDA against r²SCAN+rVV10": {"on_each_member's_sign": {"agree": 4, "disagree": 0}, "on_each_pair's_order": {"agree": 5, "disagree": 1}, "mean_difference": -2.62, "mean_absolute_difference_as_percent_of_the_mean_size": 22.0, "mean_absolute_difference_in_changes_between_members_as_percent_of_their_mean_size": 60.5}}}, {"quantity": "1000 over the mean static permittivity", "methods_and_checks": [{"for": ["BaTiO₃", "CaTiO₃"], "about": "DFT in VASP at 0 K, in small ordered cells, from structures that the learned potential PET-MAD proposed. Each functional has its own relaxations. A ferroelectric cell's permittivity is that of one frozen domain. So a dopant or strain that makes it more polar can lower it here, and yet raise it at room temperature, by bringing the Curie point nearer. No such permittivity has a check against measurements. Of the checks against measurements that bear on such cells, r²SCAN+rVV10 passed 2 and missed 2, as the members' records say. None was of a superlattice. Undoped SrTiO₃ is slightly ferroelectric here in r²SCAN+rVV10 and PBEsol, but not in the LDA, so a change that undoes this can raise its permittivity. The real crystal isn't polar even when cold, because of its ions' quantum motion, which is left out here."}, {"for": ["SrHfO₃", "SrZrO₃"], "about": "DFT in VASP at 0 K, in small ordered cells, from structures that the learned potential PET-MAD proposed. Each functional has its own relaxations. A ferroelectric cell's permittivity is that of one frozen domain. So a dopant or strain that makes it more polar can lower it here, and yet raise it at room temperature, by bringing the Curie point nearer. No such permittivity has a check against measurements. Of the checks against measurements that bear on such cells, r²SCAN+rVV10 passed 2 and missed none, as the members' records say. None was of a superlattice. Undoped SrTiO₃ is slightly ferroelectric here in r²SCAN+rVV10 and PBEsol, but not in the LDA, so a change that undoes this can raise its permittivity. The real crystal isn't polar even when cold, because of its ions' quantum motion, which is left out here."}], "members": [{"member": "BaTiO₃", "note": "By formal charges, its ions' shifts give a polarisation in µC/cm² of 21 in r²SCAN+rVV10, 20.9 in PBEsol and 15.1 in the LDA. Its own record lists a doubt.", "r²SCAN+rVV10": 14.0, "PBEsol": 12.4, "LDA": 6.4}, {"member": "CaTiO₃", "note": "By formal charges, its ions' shifts give a polarisation in µC/cm² of 6.1 in r²SCAN+rVV10, 7.6 in PBEsol and 3.2 in the LDA. Its own record lists a doubt.", "r²SCAN+rVV10": 3.0, "PBEsol": 2.5, "LDA": 5.0}, {"member": "SrHfO₃", "r²SCAN+rVV10": 25.0, "PBEsol": 22.2, "LDA": 25.1}, {"member": "SrZrO₃", "r²SCAN+rVV10": 19.4, "PBEsol": 17.3, "LDA": 20.9}], "agreement": {"margin": 0.4, "all methods": {"on_each_member's_sign": {"agree": 4, "disagree": 0}, "on_each_pair's_order": {"agree": 6, "disagree": 0}}, "PBEsol against r²SCAN+rVV10": {"on_each_member's_sign": {"agree": 4, "disagree": 0}, "on_each_pair's_order": {"agree": 6, "disagree": 0}, "mean_difference": -1.75, "mean_absolute_difference_as_percent_of_the_mean_size": 11.4, "mean_absolute_difference_in_changes_between_members_as_percent_of_their_mean_size": 10.4}, "LDA against r²SCAN+rVV10": {"on_each_member's_sign": {"agree": 4, "disagree": 0}, "on_each_pair's_order": {"agree": 6, "disagree": 0}, "mean_difference": -1.0, "mean_absolute_difference_as_percent_of_the_mean_size": 18.2, "mean_absolute_difference_in_changes_between_members_as_percent_of_their_mean_size": 42.3}}}, {"quantity": "the permittivity between fields of ±1 MV/cm normal to the layers", "methods_and_checks": [{"for": ["BaTiO₃", "CaTiO₃"], "about": "DFT in VASP at 0 K, in small ordered cells, from structures that the learned potential PET-MAD proposed. Each functional has its own relaxations. Of the checks against measurements that bear on such cells, r²SCAN+rVV10 passed none and missed 1, as the members' records say. None was of a superlattice."}, {"for": ["SrHfO₃", "SrZrO₃"], "about": "DFT in VASP at 0 K, in small ordered cells, from structures that the learned potential PET-MAD proposed. Each functional has its own relaxations. For such cells it has no check against measurements."}], "members": [{"member": "BaTiO₃", "note": "The field switches it in the LDA. Its own record lists a doubt.", "r²SCAN+rVV10": 40.4, "PBEsol": 46.9, "LDA": 347.0}, {"member": "CaTiO₃", "note": "Its own record lists a doubt.", "r²SCAN+rVV10": 236.0, "PBEsol": 260.0, "LDA": 168.0}, {"member": "SrHfO₃", "r²SCAN+rVV10": 35.8, "PBEsol": 40.3, "LDA": 36.6}, {"member": "SrZrO₃", "r²SCAN+rVV10": 46.1, "PBEsol": 51.6, "LDA": 44.3}], "agreement": {"margin": 5.0, "all methods": {"on_each_member's_sign": {"agree": 4, "disagree": 0}, "on_each_pair's_order": {"agree": 3, "disagree": 2, "too_close_to_tell": 1}}, "PBEsol against r²SCAN+rVV10": {"on_each_member's_sign": {"agree": 4, "disagree": 0}, "on_each_pair's_order": {"agree": 4, "disagree": 0, "too_close_to_tell": 2}, "mean_difference": 10.1, "mean_absolute_difference_as_percent_of_the_mean_size": 11.3, "mean_absolute_difference_in_changes_between_members_as_percent_of_their_mean_size": 9.8}, "LDA against r²SCAN+rVV10": {"on_each_member's_sign": {"agree": 4, "disagree": 0}, "on_each_pair's_order": {"agree": 3, "disagree": 2, "too_close_to_tell": 1}, "mean_difference": 59.4, "mean_absolute_difference_as_percent_of_the_mean_size": 105.3, "mean_absolute_difference_in_changes_between_members_as_percent_of_their_mean_size": 185.8}}}, {"quantity": "the gap, in eV", "methods_and_checks": ["DFT in VASP at 0 K, in small ordered cells, from structures that the learned potential PET-MAD proposed. Each functional has its own relaxations, but for the hybrids and any G₀W₀, which are on the r²SCAN+rVV10 structures. Of the checks against measurements that bear on such cells, HSE06 passed 1 and missed none, as the members' records say. None was of a superlattice."], "members": [{"member": "BaTiO₃", "note": "Its own record lists a doubt.", "r²SCAN+rVV10": 2.63, "PBEsol": 2.21, "LDA": 2.02, "HSE06": 3.74, "dielectric-dependent hybrid": 3.71}, {"member": "CaTiO₃", "note": "Its own record lists a doubt.", "r²SCAN+rVV10": 2.76, "PBEsol": 2.38, "LDA": 2.36, "HSE06": 3.91, "dielectric-dependent hybrid": 3.81}, {"member": "SrHfO₃", "r²SCAN+rVV10": 3.53, "PBEsol": 3.11, "LDA": 3.15, "HSE06": 4.73, "dielectric-dependent hybrid": 5.06}, {"member": "SrZrO₃", "r²SCAN+rVV10": 3.45, "PBEsol": 3.01, "LDA": 3.04, "HSE06": 4.6, "dielectric-dependent hybrid": 4.88}], "agreement": {"margin": 0.02, "all methods": {"on_each_member's_sign": {"agree": 4, "disagree": 0}, "on_each_pair's_order": {"agree": 6, "disagree": 0}}, "PBEsol against r²SCAN+rVV10": {"on_each_member's_sign": {"agree": 4, "disagree": 0}, "on_each_pair's_order": {"agree": 6, "disagree": 0}, "mean_difference": -0.415, "mean_absolute_difference_as_percent_of_the_mean_size": 13.4, "mean_absolute_difference_in_changes_between_members_as_percent_of_their_mean_size": 5.3}, "LDA against r²SCAN+rVV10": {"on_each_member's_sign": {"agree": 4, "disagree": 0}, "on_each_pair's_order": {"agree": 6, "disagree": 0}, "mean_difference": -0.45, "mean_absolute_difference_as_percent_of_the_mean_size": 14.6, "mean_absolute_difference_in_changes_between_members_as_percent_of_their_mean_size": 20.6}, "HSE06 against r²SCAN+rVV10": {"on_each_member's_sign": {"agree": 4, "disagree": 0}, "on_each_pair's_order": {"agree": 6, "disagree": 0}, "mean_difference": 1.15, "mean_absolute_difference_as_percent_of_the_mean_size": 37.3, "mean_absolute_difference_in_changes_between_members_as_percent_of_their_mean_size": 8.0}, "dielectric-dependent hybrid against r²SCAN+rVV10": {"on_each_member's_sign": {"agree": 4, "disagree": 0}, "on_each_pair's_order": {"agree": 6, "disagree": 0}, "mean_difference": 1.27, "mean_absolute_difference_as_percent_of_the_mean_size": 41.1, "mean_absolute_difference_in_changes_between_members_as_percent_of_their_mean_size": 52.8}}}]}